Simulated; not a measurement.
{"formula": "NaAg2CrCl6", "space_group": "P2_1/c", "property": "Bader charges", "method": {"name": "r²SCAN+U (U = 1 eV on Cr), with Bader's analysis of the density", "program": "our DFT code", "known_error": "In our tests on over 100 crystals, our DFT code's and VASP's mean charges of an element differed by 0.01 e in the median, and by about 0.3 e at most, in perchlorates, where our DFT code's match a calculation with all the electrons."}, "notes": ["A Bader charge is not an oxidation state: in a salt it's usually smaller, and in an alloy it also counts how the atoms share the space.", "Our own script averages the atoms' charges, and gives any maximum of the density on a bond between two like atoms of a non-metal or metalloid to those atoms.", "The remaining notes are on the crystal's structure and ground state.", "In our tests on five chlorides and bromides, the gap in r²SCAN with a U was up to 1.5 eV too narrow.", "r²SCAN+U can choose the wrong magnetic order, or give one to a crystal that really has none."], "caution": "The crystal's structure or ground state is in some doubt; see the notes after the results.", "structure": {"cell": {"a": 6.609, "b": 6.784, "c": 11.729, "beta": 123.81}, "sites": [["Na", "2a", 0, 0, 0], ["Ag", "4e", 0.262, 0.0681, 0.743], ["Cr", "2d", 0.5, 0, 0.5], ["Cl", "4e", 0.1513, 0.0694, 0.2761], ["Cl", "4e", 0.2573, 0.6656, 0.0581], ["Cl", "4e", 0.4274, 0.2023, 0.0772]], "relaxed_in": "r²SCAN+U (U = 1 eV on Cr)", "starting_structure": "a calculated one from the Alexandria database"}, "values": {"mean_charges_e": {"Na": 0.89, "Ag": 0.64, "Cr": 1.67, "Cl": -0.64}, "mean_basin_volumes_Å3": {"Na": 9.1, "Ag": 20.2, "Cr": 9.2, "Cl": 26.6}}, "ground_state": {"method": "r²SCAN+U", "program": "our DFT code", "energy_above_hull_meV_per_atom": 22, "magnetic_order": "ferromagnetic", "kind_of_order_is_decided_in_this_method": false}, "notes_on_the_results": {"notes": ["The remaining notes are on the crystal's structure and ground state.", "The magnetic order is undecided, since the lowest states are too close to rank with confidence."]}, "run_times": {"this_property": ["Our DFT code, r²SCAN+U single point with Bader charges (20 atoms, 96 k-points, spin-polarised): 2.0 min on 16 vCPUs (Intel Xeon)."]}}